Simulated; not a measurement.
{"formula": "C2H2N8O3Pb", "space_group": "C2/c", "property": "electronic permittivity and Born charges", "method": {"name": "HSE06 perturbation theory, with the ions held, on the structure from r²SCAN+rVV10", "program": "dft", "known_error": "In our tests of HSE06 on 19 crystals without moments, the electronic permittivity was typically 2% from the measured one, and at worst 35% too low, but no tested crystal was molecular or hydrogen-bonded."}, "notes": ["The indices and the reflectance, at normal incidence, hold well below the gap and above the vibrations, and the polarisability is by Clausius and Mossotti's relation. A single permittivity is a mean over directions, and the single index and the reflectance follow from the mean electronic permittivity. The principal indices are listed lowest first, and the birefringence is their spread.", "Tensors have x along a and y in the plane of a and b, and a Born tensor is that of the atom at its site's listed position, with a row for each direction of the field. An element's sites are numbered in the structure's order.", "The structure's stability wasn't tested in HSE06.", "The values leave out spin–orbit coupling.", "The remaining notes are on the crystal's structure and ground state.", "The gap in r²SCAN+rVV10 is typically 20 to 30% too narrow, by our tests."], "structure": {"cell": {"a": 14.314, "b": 6.464, "c": 8.454, "beta": 121.34}, "sites": [["Pb", "4e", 0, 0.1003, 0.25], ["C", "8f", 0.2421, 0.2382, 0.91], ["O", "4e", 0, 0.481, 0.25], ["O", "8f", 0.0744, 0.2109, 0.0239], ["N", "8f", 0.1483, 0.1992, 0.753], ["N", "8f", 0.1708, 0.2026, 0.6185], ["N", "8f", 0.1789, 0.2428, 0.1317], ["N", "8f", 0.2252, 0.2623, 0.3148], ["H", "8f", 0.0179, 0.4258, 0.853]], "relaxed_in": "r²SCAN+rVV10", "starting_structure": "a measured one from the Crystallography Open Database"}, "values": {"electronic_permittivity": 3.5, "refractive_index": 1.87, "principal_refractive_indices": [1.636, 1.969, 1.987], "birefringence": 0.351, "reflectance_below_the_gap": 0.092, "electronic_polarisability_Å3_per_formula_unit": 18.1, "electronic_permittivity_tensor": [[3.95, 0, -0.01], [0, 2.68, 0], [-0.01, 0, 3.88]], "born_charges_e": [{"site": "Pb", "mean": 3.68, "tensor": [[3.77, 0, -0.18], [0, 3.57, 0], [0.03, 0, 3.71]]}, {"site": "C", "mean": 0.3, "tensor": [[0.16, -0.03, -0.04], [-0.06, 0.27, 0.1], [-0.29, 0.04, 0.48]]}, {"site": "O1", "mean": -1.25, "tensor": [[-0.93, 0, -0.17], [0, -1.71, 0], [0.01, 0, -1.1]]}, {"site": "O2", "mean": -1.5, "tensor": [[-2.2, -0.38, -0.59], [-0.43, -0.96, -0.15], [-0.22, 0.03, -1.35]]}, {"site": "N1", "mean": -0.52, "tensor": [[-0.78, -0.32, -0.06], [-0.26, -0.52, -0.01], [-0.12, -0.12, -0.27]]}, {"site": "N2", "mean": -0.44, "tensor": [[-0.22, -0.1, -0.17], [-0.03, -0.31, -0.18], [-0.17, -0.11, -0.8]]}, {"site": "N3", "mean": 0.68, "tensor": [[1.6, 0.23, 0.89], [0.38, 0.16, 0.17], [0.53, 0.02, 0.28]]}, {"site": "N4", "mean": -0.34, "tensor": [[-0.45, -0.05, -0.07], [-0.08, -0.15, -0.05], [0.19, -0.01, -0.41]]}, {"site": "H", "mean": 0.6, "tensor": [[0.47, -0.15, 0.2], [0.06, 0.56, -0.43], [0.06, -0.35, 0.76]]}]}, "ground_state": {"method": "r²SCAN+rVV10", "program": "dft", "energy_above_hull_meV_per_atom": 492, "magnetic_order": "none"}, "run_times": {"this_property": ["HSE06 single point (32 atoms, 12 k-points): 12 s on 16 vCPUs (AMD EPYC).", "HSE06 DFPT permittivity and Born charges with their ground state (32 atoms, 12 k-points, further k-points of its own for the field's response): 2.4 min on 16 vCPUs (Intel Xeon).", "Together these used 41 vCPU-minutes."]}}